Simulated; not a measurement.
{"formula": "LaMg2Cu9", "space_group": "P6_3/mmc", "property": "optical response and colour of a metal", "method": {"name": "r²SCAN", "program": "dft", "known_error": "In our tests on 21 metals, its reflectance near 633 nm missed the measured one by 4 percentage points in the median, but by 19 to 28 in copper, TiN and AuAl₂, and in an earlier test by 38 in VN."}, "notes": ["The spectrum is that of independent particles, without local fields or spin–orbit coupling. The free electrons' damping isn't calculated, but taken as 0.1 eV. The transitions between bands are smeared by 0.1 eV, and their lifetimes, which would smooth peaks and dips, are left out.", "A reflectance is a flat surface's at normal incidence, and the colour is that of its mirror reflection in daylight. They and ε are means over polarisations. The film is free-standing and has that mean ε, and the sunlight is AM1.5G. The sphere is far smaller than the wavelength, and a value for a range is a mean over photon energy.", "r²SCAN puts the filled d bands of Cu too high, so any transitions from them begin too low, in a true metal by some tenths of an eV. r²SCAN misplaces the f levels of La, so the transitions from or to them are unreliable.", "The lowest plasmon is taken as the first energy at which ε₁ rises through zero with an ε₂ under 2, or under 5 if that zero is sharp. The strongest peak of energy loss can lie far higher. Over 8 eV ε₁ often grazes zero, so the plasmon can be many eV wide, and another zero could have counted. Its energy hasn't been tested against measurement."], "values": {"unscreened_plasma_energy_of_free_electrons_eV": 3.81, "least_unscreened_plasma_energy_over_polarisations_eV": 3.29, "polarisation_of_plasmon_and_onset": "along c", "lowest_plasmon_eV": 9.79, "interband_onset_eV": null, "reflectance_percent": {"450 nm": 57, "550 nm": 60, "633 nm": 72, "650 nm": 74}, "permittivity_at_633_nm": {"ε1": -12, "ε2": 10}, "interband_ε2": {"0.5 eV": 162, "0.75 eV": 85, "1 eV": 48, "1.25 eV": 29, "1.5 eV": 17, "2 eV": 9.7, "3 eV": 9.4, "5 eV": 5.9}, "plasmonic_quality_−ε1/ε2_at_633_nm": 1.2, "colour_CIELAB": {"L*": 83, "a*": 6, "b*": 4, "C*": 8}, "sunlight_absorbed_by_an_opaque_piece_percent": 26, "daylight_through_a_10_nm_film_percent": 36, "width_of_hyperbolic_range_eV": 0.0, "absorption_of_a_small_sphere_in_water_um2_per_um3": {"400 to 700 nm": 22, "700 to 1350 nm": 2.7}, "mean_interband_ε2_from_800_to_2500_nm": 59}, "structure": {"cell": {"a": 5.039, "c": 16.077}, "sites": [["La", "2c", "1/3", "2/3", 0.25], ["Mg", "4f", "1/3", "2/3", 0.0297], ["Cu", "2a", 0, 0, 0], ["Cu", "2b", 0, 0, 0.25], ["Cu", "2d", "1/3", "2/3", 0.75], ["Cu", "12k", 0.1677, 0.3354, 0.622]], "relaxed_in": "r²SCAN", "starting_structure": "a calculated one from the Materials Project"}, "ground_state": {"method": "r²SCAN", "program": "dft", "energy_above_hull_meV_per_atom": 0, "magnetic_order": "none"}, "notes_on_the_results": {"notes": ["The free electrons' plasma energy is 3.81 eV (3.3 across c and 4.7 along c). The plasmon is given for light polarised along c, where the crystal conducts best. With the transitions between bands, the lowest plasmon lies at 9.79 eV, where that polarisation's ε₁ rises through zero and ε₂, with the free electrons' part, is 1.6.", "For light polarised along c, the ε₂ of the transitions between bands is already over 1 at 0.3 eV, the lowest energy that is looked at, so no onset is given. A clear window, in which it stays under 1 just above the plasmon, is looked for only where the plasmon lies under 5 eV.", "At 633 nm, depending on the polarisation, it reflects 69% across c and 77% along c, a contrast of 8 points.", "The absorption of a small sphere of it in water has no strong, clear peak between 0.5 and 5 eV, but rises to 81 μm² per μm³ by 5 eV. The sphere's plasmon needs ε₁ near −3.5 and a small ε₂."]}, "run_times": {"this_property": ["r²SCAN single point with independent-particle optics (24 atoms, 243 k-points, 132 empty bands): 1.7 h on 16 vCPUs (AMD EPYC)."]}}